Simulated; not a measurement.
{"formula": "CsZnCrTe3", "space_group": "P2_1/m", "property": "band gap", "method": {"name": "HSE06, without phonons or spin–orbit coupling, but for the values that name the coupling", "program": "dft", "known_error": "In our tests on 44 magnetic insulators of 3d metals, HSE06 missed the measured gap, mostly an edge of absorption, by 0.7 eV on average, and was usually too wide."}, "notes": ["The least direct gap is taken within one spin.", "HSE06 can open a false gap in a magnetic chalcogenide, pnictide or intermetallic compound of V, Cr, Fe, Co or Ni that is really a metal, or make a real gap far too wide: in one of our tests three times the measured one.", "That is with the moments along c, and is only an estimate, since a magnet's band edges may be other states in the two methods.", "Coordinates of k are in the reciprocal axes of the conventional cell.", "The remaining notes are on the crystal's structure and ground state.", "r²SCAN+rVV10 can choose the wrong magnetic order, or give one to a crystal that really has none."], "caution": "The crystal's structure or ground state is in some doubt; see the notes after the results.", "structure": {"cell": {"a": 9.599, "b": 4.176, "c": 10.629, "beta": 113.46}, "sites": [["Cs", "2e", 0.2263, 0.25, 0.2543], ["Zn", "2e", 0.0764, 0.25, 0.6056], ["Cr", "2e", 0.6694, 0.25, 0.1401], ["Te", "2e", 0.1348, 0.25, 0.8647], ["Te", "2e", 0.5208, 0.25, 0.8631], ["Te", "2e", 0.7742, 0.25, 0.4384]], "relaxed_in": "r²SCAN+rVV10", "starting_structure": "a calculated one from the Alexandria database"}, "values": {"band_gap_eV": 0.83, "gap_type": "indirect", "valence_top_at": "Γ", "conduction_bottom_at": "zone-boundary point k = (0, 0, 0.5)", "least_direct_gap_eV": 1.03, "least_direct_gap_at": "zone-boundary point k = (0, 0, 0.5)", "band_gap_with_spin_orbit_eV": 0.63}, "ground_state": {"method": "r²SCAN+rVV10", "program": "dft", "energy_above_hull_meV_per_atom": 29, "band_gap_eV": 0.59, "band_gap_with_spin_orbit_eV": 0.39, "magnetic_order": "ferromagnetic", "kind_of_order_is_decided_in_this_method": false}, "notes_on_the_results": {"notes": ["Both edges belong to the majority spin.", "The gap with spin–orbit coupling is HSE06's, less the 0.20 eV that the coupling takes from the gap in r²SCAN+rVV10 on this structure.", "The remaining notes are on the crystal's structure and ground state.", "The magnetic order is undecided, since the lowest states are too close to rank with confidence.", "The gap depends on the order: in r²SCAN+rVV10 and on the same k-points, another state, with opposed spins and no net moment, has a gap that is 0.10 eV wider."]}, "run_times": {"this_property": ["HSE06 single point with band energies, 2 runs (12 atoms, 30 k-points, bands at 7 k-points, spin-polarised): 45 to 82 s each on 16 vCPUs.", "PBEsol+U single point, 6 runs (12 atoms, 12 k-points, spin-polarised): 10 to 20 s each on 4 vCPUs (Intel Xeon), summing to 87 s.", "PBEsol+U search for the lowest filling of the orbitals (12 atoms, 12 k-points, spin-polarised, light settings): 15 s on 4 vCPUs (Intel Xeon).", "Together these used 41 vCPU-minutes."]}}